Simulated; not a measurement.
{"step": "cyclo[C(CH3)(O)CHCHCHCH]* + O* → cyclo[C(CH3)(O)CHCCHCH]* + OH*", "face": "Rh(100)", "about": "Part of a network of reactions for the thermal atomic layer deposition of Rh on itself. The slab was cut from the crystal at rev-vdW-DF2's lattice (a = 3.811 Å), and is 7.6 Å thick, with its lowest 60% of atoms held. In rev-vdW-DF2 its surface energy is 14% above that of the lowest face that was tried, (111). In rev-vdW-DF2's tests of this slab with Cl, CO and an adatom, a finer k-mesh than the energies' moved an energy of adsorption by up to 0.01 eV (0.6%), a wider cell (where the site was the same) by 0.007 eV (0.4%), and more held layers by 0.02 eV (1.1%), where the percentages are of those energies' mean size.", "method": "Plane-wave PAW DFT in our DFT code. rev-vdW-DF2 made the structures and vibrations, from starts that learned potentials proposed, and r²SCAN+rVV10, optB88-vdW and RPBE are single points on those structures. optB88-vdW is close kin to rev-vdW-DF2, so their agreement shows little, and RPBE has no dispersion, so it binds large fragments too weakly. A star marks what is adsorbed. Each fragment is alone in its cell on a clean face, where a film that grows is crowded and rough. Energies are electronic, with no zero-point energy unless they say so. The slab is Rh80, with its lowest 48 atoms held, in a cell of 1.16 nm² by 25 Å, with a dipole correction. Its k-mesh is 2×2 shifted for structures and 3×3 for energies, which are extrapolated from a Gaussian smearing of 0.2 eV. Each energy had a search for lower electronic states. rev-vdW-DF2's also tested for a magnet, and the other methods have spin only where it found one. Wavenumbers are with the slab held still, so by the reduced mass the stretch of a bond to one of its atoms is too low, by up to about half where that atom is much the lighter. Reactants and products are each at their lowest found, and apart, from runs that aren't among those timed here. Atoms count as bonded within 1.22 times the sum of their covalent radii plus 0.1 Å, and hollows of different stacking aren't told apart.", "search": "The learned potential PET-MAD began 18 scans and 40 guesses with the bonds half made, and refined the lowest, which it also tried at 24 other places. Another learned potential climbed from 32 copies of the lowest tops. DFT tried 2 of the lowest paths, and a lower one may exist. Moves between sites and conformers are taken to be faster than the step. One calculator jumped between all these structures, which is the likely cause of any warning on its trajectory's energy.", "known_errors": ["Against 15 barriers of small molecules on Ru, Rh, Ir and NiAl, derived from measurements (three are those of functionals that match molecular beams, one of them RPBE), the mean absolute error was 0.41 eV (46% of the mean size) in rev-vdW-DF2, 0.50 (55%) in r²SCAN+rVV10, 0.35 (39%) in optB88-vdW and 0.16 (18%) in RPBE. On average rev-vdW-DF2 put the 7 from the gas 0.56 eV (77%) too low, the 5 splittings on the surface 0.29 eV (31%) too low and the 3 recombinations 0.28 eV (22%) too high. In rev-vdW-DF2, 29 differences between them of over 0.2 eV (0.87 on average) were 58% off, and 86% had the right sign. So rev-vdW-DF2 missed our pass mark (0.2 eV and 25%, with differences under 50% off and 85% right in sign). RPBE met it. Trends between faces are barely tested. No measured case had a halogen, a precursor or a large ligand, or was on Mo or a silicide.", "A random 162 steps were searched again on PET-MAD alone, about three times as hard and from another seed. In rev-vdW-DF2 its top was over 0.1 eV lower (about 14% of a typical barrier) in 24, and that much higher in 11. Only 10 of the lower ones were converged saddles that lead to the products, and those were at most 0.5 eV lower.", "As a test of the program alone, VASP made r²SCAN+rVV10 single points on the same structures for 1099 steps of smaller fragments without spin. Its barriers differed from our DFT code's by a mean 0.004 eV (0.6% of their mean size), and by at most 0.03."], "outcome": "The top is a saddle that was converged on DFT's forces, with a negative curvature along its mode. DFT relaxations from its two sides gave the structures before and after it. Those could stop at 0.05 eV/Å, so either may be a shelf and no true minimum.", "top_above_the_reactants_eV": {"rev-vdW-DF2": 1.43, "r²SCAN+rVV10": 1.53, "optB88-vdW": 1.51, "RPBE": 1.53, "range": "0.10 eV, 7% of their mean size (0.10 eV without RPBE)"}, "reaction_energy_eV": {"rev-vdW-DF2": 0.42, "r²SCAN+rVV10": 0.42, "optB88-vdW": 0.48, "RPBE": 0.41, "range": "0.07 eV, 16% of their mean size (0.06 eV without RPBE)", "signs": "agree"}, "rates": {"about": "By transition-state theory, at kT/h over the highest in free energy of the top and the two sides, with no tunnelling, diffusion or count of equivalent paths. Where two fragments meet, a constant is per site, and is to be multiplied by both coverages. The adsorbate's atoms vibrate harmonically on a rigid slab, with imaginary modes and those under 50 cm⁻¹ raised to that, which understates the entropy of what is loosely bound.", "°C": [200, 300, 400], "forward": {"rev-vdW-DF2_zero_point_change_to_the_top_eV": -0.15, "rev-vdW-DF2_prefactor_over_the_top_at_300_°C_per_s": "3.0e+12", "log10_rate_constant_per_s": {"rev-vdW-DF2": [-1.1, 1.3, 3.0], "r²SCAN+rVV10": [-2.2, 0.4, 2.2], "optB88-vdW": [-2.0, 0.5, 2.4], "RPBE": [-2.2, 0.4, 2.2], "range": [1.1, 0.9, 0.8], "range_without_RPBE": [1.1, 0.9, 0.8]}}, "backward": {"rev-vdW-DF2_zero_point_change_to_the_top_eV": -0.12, "rev-vdW-DF2_prefactor_over_the_top_at_300_°C_per_s": "4.3e+12", "log10_rate_constant_per_s": {"rev-vdW-DF2": [3.2, 4.8, 6.0], "r²SCAN+rVV10": [2.0, 3.9, 5.2], "optB88-vdW": [2.9, 4.6, 5.8], "RPBE": [1.9, 3.8, 5.1], "range": [1.3, 1.0, 0.9], "range_without_RPBE": [1.2, 0.9, 0.8]}}}, "in_rev-vdW-DF2": {"apart": {"cyclo[C(CH3)(O)CHCHCHCH]*": "O to 2 Rh; C to 1 Rh (×4)", "O*": "O to 4 Rh", "cyclo[C(CH3)(O)CHCCHCH]*": "O to 2 Rh; C to 1 Rh (×2); C to 2 Rh (×2)", "OH*": "O to 2 Rh"}, "along_the_path": {"before": {"eV_against_the_top_on_the_structures_mesh": -1.32, "parting_C11–H12_Å": 1.1, "forming_H12–O15_Å": 3.0, "bonded": "O to 2 Rh (×2); C to 1 Rh (×4)"}, "top": {"eV_against_the_top_on_the_structures_mesh": 0.0, "parting_C11–H12_Å": 1.4, "forming_H12–O15_Å": 1.33, "bonded": "O to 2 Rh (×2); C to 1 Rh (×3); C to 2 Rh"}, "after": {"eV_against_the_top_on_the_structures_mesh": -0.96, "parting_C11–H12_Å": 2.61, "forming_H12–O15_Å": 0.98, "bonded": "O to 2 Rh (×2); C to 1 Rh (×2); C to 2 Rh (×2)"}}, "at_the_top": {"bonds_to_the_slab_Å": {"O6–Rh(s)": [2.1, 2.1], "C7–Rh(s)": [2.09], "C9–Rh(s)": [2.29], "C11–Rh(s)": [2.13, 2.33], "C13–Rh(s)": [2.08], "O15–Rh(s)": [1.98, 2.01]}, "own_bonds_Å": {"C1–C5": 1.52, "C5–O6": 1.47, "C5–C7": 1.53, "C7–C9": 1.44, "C9–C11": 1.49, "C11–H12": 1.4, "C5–C13": 1.53, "C11–C13": 1.46}, "bader_charge_e": -1.29, "bader_charges_e": {"C1": 0.03, "C5": 0.46, "O6": -0.9, "C7": -0.09, "C9": -0.11, "C11": -0.33, "C13": -0.1, "O15": -0.85}, "work_function_eV": {"clean": 5.37, "with_it": 4.78}, "d_band_centre_of_the_bonded_atoms_when_clean_eV": -1.69, "largest_move_of_a_slab_atom_Å": 0.12, "wavenumbers_cm-1": "1649i 115 134 164 205 237 273 307 324 356 359 431 454 487 492 573 591 615 703 763 794 820 859 880 916 950 1002 1020 1086 1095 1120 1167 1211 1263 1292 1345 1353 1425 1433 2921 2940 3016 3023 3046 3062", "structure_Å": "C1 0.00 0.00 3.88; H2 0.91 0.56 4.14; H3 -0.08 -0.88 4.53; H4 -0.87 0.65 4.05; C5 0.05 -0.43 2.41; O6 0.14 0.81 1.64; C7 1.19 -1.41 2.14; H8 2.13 -1.29 2.68; C9 0.64 -2.72 1.87; H10 1.14 -3.64 2.20; C11 -0.85 -2.63 1.70; H12 -2.15 -3.14 1.71; C13 -1.18 -1.24 2.01; H14 -2.15 -0.95 2.41; O15 -3.45 -2.99 1.48; Rh(s) -1.22 1.14 0.07; Rh(s) 1.54 1.09 0.10; Rh(s) 1.53 -1.60 0.09; Rh(s) -1.15 -4.27 0.07; Rh(s) -1.19 -1.47 -0.06; Rh(s) -3.88 -4.34 0.10; Rh(s) -3.87 -1.59 0.10"}}, "run_times": ["a search for a fragment's poses with the learned potential PET-MAD (94 atoms): 723 s on 16 vCPUs (AMD EPYC).", "a search for a step's saddles with the learned potential PET-MAD (95 atoms): 993 s on 16 vCPUs (AMD EPYC).", "rev-vdW-DF2 search for a saddle and its ends in our DFT code, with the learned potential PET-MAD choosing the steps (95 atoms): 841 s on 16 vCPUs (AMD EPYC).", "rev-vdW-DF2 relaxation of a slab in our DFT code (80 atoms): 67 s on 16 vCPUs (Intel Xeon).", "rev-vdW-DF2 single point on a slab in our DFT code, with a search for lower electronic states, 3 runs (80 to 95 atoms): 36 to 1,109 s each on 16 vCPUs (AMD EPYC, Intel Xeon).", "r²SCAN+rVV10 single point on a slab in our DFT code, with a search for lower electronic states, 2 runs (80 to 95 atoms): 157 to 247 s each on 16 vCPUs (AMD EPYC).", "optB88-vdW single point on a slab in our DFT code, with a search for lower electronic states, 2 runs (80 to 95 atoms): 96 to 129 s each on 16 vCPUs (AMD EPYC, Intel Xeon).", "RPBE single point on a slab in our DFT code, with a search for lower electronic states, 2 runs (80 to 95 atoms): 123 to 153 s each on 16 vCPUs (Intel Xeon).", "searches for saddles and their ends with a learned potential, and not DFT (95 atoms): 19 s on one shared H100.", "rev-vdW-DF2 force constants of an adsorbate by finite differences in our DFT code, 3 runs (95 atoms): 908 to 1,682 s each on 16 vCPUs (AMD EPYC, Intel Xeon)."]}